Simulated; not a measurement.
{"formula": "Sr4Ca5", "space_group": "I4/mmm", "property": "surface energy and work function", "of": {"face": "(1 0 1)", "termination": "SrCa2, with Sr2Ca at 1.75 Å beneath it as cut"}, "method": {"name": "r²SCAN on a slab", "program": "dft", "known_error": "In our r²SCAN tests on four faces of Fe and Ni, work functions were 0.25 to 1.0 eV too low, and Fe's mean surface energy matched measurement; other magnets' are untested."}, "notes": ["The slab was started in the crystal's magnetic order, and no other was tried at the face.", "The surface stress is rough: in our test on one face of a metal, it went from 0.8 to 1.9 N/m with the mesh and the thickness.", "The cut breaks 9.6 Ca–Ca (4.01 to 4.19 Å), 9.6 Sr–Ca (4.06 Å) and 6.0 Sr–Sr (4.21 to 4.29 Å) bonds per nm², for the two new faces together.", "The slab is bare and stoichiometric. A learned potential (PET-OMat) chose its cut and starting positions, from which r²SCAN relaxed it. A reconstruction may have been missed, and no other thickness was tried."], "caution": "The crystal's structure or ground state is in some doubt; see the notes after the results.", "structure": {"cell": {"a": 12.277, "c": 5.836}, "sites": [["Sr", "8i", 0.3252, 0, 0], ["Ca", "2a", 0, 0, 0], ["Ca", "8h", 0.3367, 0.3367, 0]], "relaxed_in": "r²SCAN", "starting_structure": "a calculated one from the Alexandria database", "slab": {"atoms": 18, "thickness_A": 10.5, "surface_cell": {"a": 9.16, "b": 9.16, "gamma": 84.2}}}, "values": {"surface_energy_J_per_m2": 0.46, "work_function_eV": 2.64, "tensile_surface_stress_averaged_over_directions_N_per_m": 0.1, "outer_atoms_move_out_from_slab_middle_A": {"Sr": 0.03, "Ca": -0.23}}, "ground_state": {"method": "r²SCAN", "program": "dft", "energy_above_hull_meV_per_atom": 26, "magnetic_order": "ferromagnetic", "kind_of_order_is_decided_in_this_method": false}, "notes_on_the_results": {"notes": ["Another cut of this face gives 0.46 J/m².", "The remaining notes are on the crystal's structure and ground state.", "The magnetic order is undecided, since the lowest states are too close to rank with confidence. DFT often gives a metal weak moments that the real one lacks, so this one's may not be real."]}, "run_times": {"this_property": ["The learned potential PET-OMat, first guess at the structure, which DFT may not use (9 atoms): 6 s on 4 vCPUs (Intel Xeon).", "The learned potential PET-OMat, screening and relaxations of candidate slabs, 4 runs (at most 96 atoms): from 21 s (1 face) to 89 s (13 faces) on 16 vCPUs, summing to 3.2 min.", "r²SCAN relaxation in a fixed cell, 6 runs (spin-polarised, cell with vacuum): from 2.7 min (18 atoms, 21 k-points, 4 steps) to 11 min (36 atoms, 12 k-points, 5 steps) on 16 vCPUs (Intel Xeon), summing to 37 min.", "r²SCAN single point, 16 runs: from 45 s (9 atoms, 480 k-points) to 20 min (36 atoms, 20 k-points, spin-polarised, cell with vacuum) on 16 vCPUs, summing to 2.1 h.", "Together these used 44 vCPU-hours.", "These runs were for 5 cuts of its faces together."]}}